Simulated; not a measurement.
{"formula": "Au4InSnBi2", "space_group": "Imma", "property": "orbital make-up of the electronic states", "method": {"name": "r²SCAN, with Löwdin's projections of the states", "program": "our DFT code", "known_error": "In our tests on 61 crystals, our DFT code and VASP agreed within 0.05 eV on a centre and 1 point on a share nine times in ten, but another choice of orbitals often changes a share by 10 to 60% of itself, and typically moves a centre by 0.1 eV, or by 0.3 for an early metal's d and 0.7 for a metal's p."}, "notes": ["Our DFT code projects the states on free atoms' orbitals, made orthogonal by Löwdin's method, and our own script averages over energy, so counts and shares are approximate.", "A shell's centre is the mean energy of the middle 80% of its filled states, over all its element's atoms, and its marks are the means around their 10% and 90% points. Its count includes its share of the bonds, so a formally empty shell has one too.", "Energies are from the Fermi level, and states are counted down to −12 eV, or −17 for In 5s, In 5p, Sn 5s, Sn 5p, Bi 6s and Bi 6p. A shell may have gaps between its marks, so its centre is a mean and needn't be a level. Weight in a distant band can pull a mark far out, and the centre too.", "Densities of states are of both spins, and are converged to about 5%, except beside narrow peaks and in dips. Those at the Fermi level are averaged over about 0.1 eV, so beside a steep edge they take in its tail.", "The rest of the states lies in shells that aren't named, such as most elements' outer s, or in no orbital, as between the atoms. Most metals' empty p shells aren't projected on, so their neighbours' counts and shares take in part of that weight.", "These states are calculated without spin–orbit coupling, which would split Au 5d, Bi 6p, In 5p and Sn 5p."], "values": {"filled_shells": {"Au 5d": {"electrons_per_atom": 9.6, "centre_eV": -4.71, "lower_mark_eV": -5.6, "upper_mark_eV": -3.7}, "In 5s": {"electrons_per_atom": 1.5, "centre_eV": -5.23, "lower_mark_eV": -7.6, "upper_mark_eV": -1.0}, "In 5p": {"electrons_per_atom": 2.0, "centre_eV": -3.51, "lower_mark_eV": -7.4, "upper_mark_eV": -0.4}, "Sn 5s": {"electrons_per_atom": 1.7, "centre_eV": -7.12, "lower_mark_eV": -9.1, "upper_mark_eV": -1.7}, "Sn 5p": {"electrons_per_atom": 2.6, "centre_eV": -3.43, "lower_mark_eV": -6.4, "upper_mark_eV": -0.4}, "Bi 6s": {"electrons_per_atom": 1.9, "centre_eV": -10.99, "lower_mark_eV": -12.2, "upper_mark_eV": -4.3}, "Bi 6p": {"electrons_per_atom": 3.2, "centre_eV": -3.21, "lower_mark_eV": -6.1, "upper_mark_eV": -0.4}}, "states_at_the_fermi_level_per_eV_per_atom": 0.42, "mean_states_per_eV_per_atom_in_ranges_from_the_fermi_level": {"−1.5 to 0 eV": 0.42, "−0.3 to 0 eV": 0.44, "0 to 0.3 eV": 0.45, "0 to 1.5 eV": 0.44}, "shares_at_the_fermi_level_percent": {"Bi 6p": 41, "Sn 5p": 16, "In 5p": 13, "Au 5d": 11, "In 5s": 3, "Sn 5s": 2, "Bi 6s": 1, "the rest": 13}, "states_at_the_fermi_level_per_eV_per_atom_of_its_element": {"Au 5d": 0.09, "In 5s": 0.11, "In 5p": 0.42, "Sn 5s": 0.071, "Sn 5p": 0.55, "Bi 6s": 0.022, "Bi 6p": 0.69}}, "structure": {"cell": {"a": 8.037, "b": 8.307, "c": 11.573}, "sites": [["Au", "8h", 0, 0.011, 0.2438], ["Au", "8i", 0.2375, 0.25, 0.0051], ["In", "4c", 0.25, 0.25, 0.25], ["Sn", "4a", 0, 0, 0], ["Bi", "4b", 0, 0, 0.5], ["Bi", "4d", 0.25, 0.25, 0.75]], "relaxed_in": "r²SCAN", "starting_structure": "a calculated one from the Alexandria database"}, "ground_state": {"method": "r²SCAN", "program": "our DFT code", "energy_above_hull_meV_per_atom": 55, "magnetic_order": "none"}, "notes_on_the_results": {"notes": ["Within 1.5 eV of the Fermi level the density of states, per eV and atom and averaged over about 0.1 eV, is highest (0.48) at +1.45 eV. Within 1.5 eV of the Fermi level it is lowest (0.33) at the lower end of that range."]}, "run_times": {"this_property": ["Our DFT code, r²SCAN single point with density of states (16 atoms, 6×6×6 k-mesh, 12×12×12 k-mesh for the density of states): 2.1 min on 16 vCPUs (Intel Xeon)."]}}